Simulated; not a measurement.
{"formula": "MgSeF6", "space_group": "P2_1/c", "property": "relaxed structure and formation energy", "method": {"name": "r²SCAN", "program": "dft", "known_error": "On oxides and halides in our tests, it missed measured formation enthalpies by 0.07 eV per atom and volumes by 1% on average. Its competing phases and elements may have used any of our builds. Put on one zero, their energies agreed within 0.13 meV per atom in nine of ten, but about one magnetic run in fifty ended in another state."}, "notes": ["A learned potential took the relaxation's first steps, and DFT finished it. No distortion of lower symmetry was looked for, except any that an order of spins or orbitals brings, so the crystal may be unstable against one.", "The hull is built from a list of measured and predicted phases of these elements, in the same method. Most of those were relaxed by a learned potential and then loosely by DFT, which in a few left the potential's cell as it was.", "A label such as F1 counts that element's sites, in the structure's order.", "The formation energy is relative to hcp Mg, trigonal Se and F₂ molecules.", "Our list of phases has no other structure of this formula, so none was compared.", "The gap of a halide in r²SCAN is typically 25 to 35% too narrow, by our tests."], "values": {"formation_energy_eV_per_atom": -2.436, "energy_above_hull_meV_per_atom": 129, "cohesive_energy_eV_per_atom": 3.62, "band_gap_eV": 4.97, "gap_is_direct": false, "least_direct_gap_eV": 5.02, "density_g_per_cm3": 3.41, "volume_Å3_per_atom": 13.24, "magnetic_order": "none", "dimensions_of_bonding": 3, "is_polar": false, "nearest_neighbours_Å": {"Se–F": 1.94, "Mg–F": 1.99}, "neighbours": {"Mg": "6 F at 1.99 Å [MgF₆ octahedron]", "Se": "6 F at 1.94 Å [SeF₆ octahedron]", "F1": "1 Se at 1.94 Å and 1 Mg at 1.99 Å", "F2": "1 Se at 1.94 Å and 1 Mg at 1.99 Å", "F3": "1 Se at 1.94 Å and 1 Mg at 1.99 Å"}, "lowest_mixture_of_other_formulas": [{"formula": "SeF4", "space_group": "P2_12_12_1", "share_of_atoms": 0.625, "formation_energy_eV_per_atom": -1.802, "structure_is_from": "the Materials Project"}, {"formula": "MgF2", "space_group": "P4_2/mnm", "share_of_atoms": 0.375, "formation_energy_eV_per_atom": -3.835, "structure_is_from": "the Materials Project"}], "energy_above_that_mixture_meV_per_atom": 129}, "structure": {"cell": {"a": 5.186, "b": 5.427, "c": 9.134, "beta": 124.51}, "sites": [["Mg", "2a", 0, 0, 0], ["Se", "2d", 0.5, 0, 0.5], ["F", "4e", 0.1425, 0.1945, 0.4463], ["F", "4e", 0.2575, 0.7012, 0.4465], ["F", "4e", 0.3622, 0.0225, 0.2536]], "relaxed_in": "r²SCAN", "before_relaxation": {"source": "a calculated one from the Alexandria database", "space_group": "P2_1/c", "cell": {"a": 5.333, "b": 5.513, "c": 9.344, "beta": 124.76}, "sites": [["Mg", "2a", 0, 0, 0], ["Se", "2d", 0.5, 0, 0.5], ["F", "4e", 0.1564, 0.1999, 0.4518], ["F", "4e", 0.2559, 0.7076, 0.4519], ["F", "4e", 0.3511, 0.0176, 0.2542]]}}, "notes_on_the_results": {"notes": ["Through its 6 F, Mg shares corners with 6 Se. Through its 6 F, Se shares corners with 6 Mg.", "No moments survive from a start with parallel spins.", "The band gap is indirect, from a point near k = (0, 0.3, 0) to the zone-boundary point k = (0.5, 0, 0). The least direct gap lies at the zone-boundary point k = (0, 0.5, 0.5). Here k is in the reciprocal axes of the conventional cell."]}, "run_times": {"relaxation_and_ground_state": ["The learned potential PET-MAD, first guess at the structure, which DFT may not use (16 atoms): 15 s on 4 vCPUs (AMD EPYC).", "r²SCAN single point (16 atoms, 54 k-points, spin-polarised): 13 s on 4 vCPUs (AMD EPYC).", "r²SCAN single point (16 atoms, 200 k-points): 7 s on 16 vCPUs (AMD EPYC).", "r²SCAN relaxation (16 atoms, 54 k-points, 6 steps): 8 s on 16 vCPUs (AMD EPYC).", "r²SCAN single point with band energies (16 atoms, 48 k-points, bands at 104 k-points): 10 s on 16 vCPUs (AMD EPYC).", "r²SCAN single point with band energies, 2 runs (16 atoms, 48 k-points): 9 s (bands at 10 k-points) and 13 s (bands at 50 k-points) on 4 vCPUs (AMD EPYC).", "Together these used 10 vCPU-minutes."]}}